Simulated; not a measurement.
{"formula": "Pd9Au2Bi4", "space_group": "P-3m1", "property": "relaxed structure and formation energy", "method": {"name": "r²SCAN", "program": "dft", "known_error": "On compounds other than oxides and halides in our tests, it missed measured formation enthalpies by 0.06 eV per atom and volumes by 1.6% on average. Its competing phases and elements may have used any of our builds. Put on one zero, their energies agreed within 0.13 meV per atom in nine of ten, but about one magnetic run in fifty ended in another state."}, "notes": ["A learned potential took the relaxation's first steps, and DFT finished it. No distortion of lower symmetry was looked for, except any that an order of spins or orbitals brings, so the crystal may be unstable against one.", "The values with spin–orbit coupling rest on a further run, with no atom moved. All the others leave it out. In our tests on four compounds of Pb, formation energies lay 0.12 eV per atom below measured enthalpies on average without the coupling, and 0.03 below with it.", "The hull is built from a list of measured and predicted phases of these elements, in the same method. Most of those were relaxed by a learned potential and then loosely by DFT, which in a few left the potential's cell as it was.", "In our tests the cohesive energies of 22 transition metals missed by 0.4 eV per atom on average, and a compound carries its elements' errors in proportion.", "Without spin–orbit coupling, which lowers free atoms of Tl, Pb, Bi and Po, the cohesive energy is too high.", "The states at the Fermi level are averaged over about 0.1 eV.", "A label such as Pd1 counts that element's sites, in the structure's order.", "The formation energy is relative to fcc Pd (ferromagnetic in r²SCAN, unlike the real metal; the moments lower that metal by about 10 meV per Pd atom), fcc Au and rhombohedral Bi.", "Our list of phases has no other structure of this formula, so none was compared."], "values": {"formation_energy_eV_per_atom": -0.176, "energy_above_hull_meV_per_atom": 58, "cohesive_energy_eV_per_atom": 3.7, "band_gap_eV": 0.0, "states_at_fermi_level_per_eV_per_atom": 0.31, "unenhanced_sommerfeld_coefficient_mJ_per_K2_per_mol_of_atoms": 0.73, "density_g_per_cm3": 13.19, "volume_Å3_per_atom": 18.36, "magnetic_order": "none", "formation_energy_with_spin_orbit_eV_per_atom": -0.116, "band_gap_with_spin_orbit_eV": 0.0, "states_at_fermi_level_with_spin_orbit_per_eV_per_atom": 0.32, "dimensions_of_bonding": 3, "is_polar": false, "nearest_neighbours_Å": {"Pd–Bi": 2.67, "Pd–Pd": 2.82, "Pd–Au": 2.83}, "neighbours": {"Pd1": "8 Pd (6 at 2.90 and 2 at 2.91 Å) and 6 Bi at 3.18 Å", "Pd2": "3 Au at 2.86 Å, 5 Pd (1 at 2.91, 1 at 3.01 and 3 at 3.24 Å) and 3 Bi at 2.94 Å", "Pd3": "3 Bi at 2.76 Å, 8 Pd at 2.82 to 3.35 Å and 3 Au at 3.35 Å", "Pd4": "4 Bi (3 at 2.75 and 1 at 2.79 Å), 1 Au at 2.83 Å and 6 Pd (3 at 2.90 and 3 at 3.24 Å)", "Pd5": "4 Bi (1 at 2.67 and 3 at 3.09 Å), 6 Pd (3 at 2.82 and 3 at 2.92 Å) and 1 Au at 2.87 Å", "Au": "8 Pd (5 at 2.83 to 2.87 and 3 at 3.35 Å) and 3 Bi at 3.00 Å", "Bi1": "7 Pd (1 at 2.67, 3 at 2.76 and 3 at 3.09 Å) and 3 Au at 3.00 Å", "Bi2": "10 Pd at 2.75 to 3.18 Å"}, "shortest_distances_of_other_pairs_Å": {"Bi–Bi": 3.56}, "lowest_mixture_of_other_formulas": [{"formula": "Pd5Bi2", "space_group": "C2/m", "share_of_atoms": 0.661, "formation_energy_eV_per_atom": -0.256, "structure_is_from": "the Materials Project"}, {"formula": "Pd3Au8", "space_group": "C2/m", "share_of_atoms": 0.183, "formation_energy_eV_per_atom": -0.099, "structure_is_from": "Alexandria"}, {"formula": "PdBi", "space_group": "P6_3/mmc", "share_of_atoms": 0.156, "formation_energy_eV_per_atom": -0.298, "structure_is_from": "the Materials Project"}], "energy_above_that_mixture_meV_per_atom": 58}, "structure": {"cell": {"a": 4.647, "c": 14.721}, "sites": [["Pd", "1a", 0, 0, 0], ["Pd", "2c", 0, 0, 0.1979], ["Pd", "2c", 0, 0, 0.4026], ["Pd", "2d", "1/3", "2/3", 0.074], ["Pd", "2d", "1/3", "2/3", 0.4612], ["Au", "2d", "1/3", "2/3", 0.2661], ["Bi", "2d", "1/3", "2/3", 0.6427], ["Bi", "2d", "1/3", "2/3", 0.8845]], "relaxed_in": "r²SCAN", "before_relaxation": {"source": "a calculated one from the Alexandria database", "space_group": "P-3m1", "cell": {"a": 4.69, "c": 14.805}, "sites": [["Pd", "1a", 0, 0, 0], ["Pd", "2c", 0, 0, 0.1981], ["Pd", "2c", 0, 0, 0.4018], ["Pd", "2d", "1/3", "2/3", 0.073], ["Pd", "2d", "1/3", "2/3", 0.4616], ["Au", "2d", "1/3", "2/3", 0.2656], ["Bi", "2d", "1/3", "2/3", 0.6439], ["Bi", "2d", "1/3", "2/3", 0.8832]]}}, "notes_on_the_results": {"notes": ["No lower state came from starting with parallel spins."]}, "run_times": {"relaxation_and_ground_state": ["The learned potential PET-MAD, first guess at the structure, which DFT may not use (15 atoms): 12 s on 4 vCPUs (AMD EPYC).", "r²SCAN single point, 4 runs (15 atoms): from 15 s (144 k-points, light settings) to 32 s (144 k-points, spin-polarised, light settings) on 4 vCPUs (Intel Xeon), summing to 99 s.", "r²SCAN single point (15 atoms, 432 k-points): 8 s on 16 vCPUs (AMD EPYC).", "r²SCAN relaxation (15 atoms, 192 k-points, 5 steps): 21 s on 16 vCPUs (Intel Xeon).", "r²SCAN single point with band energies (15 atoms, 225 k-points, bands at 116 k-points): 32 s on 16 vCPUs (Intel Xeon).", "r²SCAN single point with density of states (15 atoms, 98 k-points, 784-point k-mesh for the density of states): 12 s on 16 vCPUs (Intel Xeon).", "r²SCAN+SOC single point with density of states (15 atoms, 98 k-points, 784-point k-mesh for the density of states): 23 s on 16 vCPUs (AMD EPYC).", "Together these used 33 vCPU-minutes."]}}